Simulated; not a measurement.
{"material": "A free film of tetragonal (P4₂/nmc) HfO2 with (101) faces, 5 layers of cations thick, at its crystal's own lattice, with 1 × (O replaced by 2 Cl) on each face of the cell", "series": ["A free film of tetragonal (P4₂/nmc) HfO2 with (101) faces, 5 layers of cations thick, at its crystal's own lattice, with both faces ended alike. What changes is the ending.", "A free film of HfO2 with faces that come from the fluorite cube's {111}, 5 layers of cations thick, at its crystal's own lattice, with 1 × (O replaced by 2 Cl) on each face of the cell. What changes is the phase and its face.", "A free film of a compound in the phase tetragonal (P4₂/nmc) with (101) faces, 5 layers of cations thick, at its crystal's own lattice, with 1 × (O replaced by 2 Cl) on each face of the cell. What changes is the compound."], "method": "Plane-wave PAW DFT in VASP 6.6.1, with static nuclei and a 600 eV cutoff, on a neutral periodic film of Hf20O38Cl4 with 14 Å of vacuum and a dipole correction. It was cut from the crystal's r²SCAN+rVV10 structure (indexed on a cell of 3.565, 3.565 and 5.157 Å at 90.0°, 90.0° and 90.0°), with a face of 7.131 × 7.212 Å at 60.4°. Energies are on a 1×2 k-mesh that is shifted off Γ. Levels are on a 2×2 one with Γ, which can miss a band's edge, and so are HSE06's energies, as differences from r²SCAN+rVV10's. One-shot HSE06 is HSE06's energy and levels on r²SCAN+rVV10's orbitals, without self-consistency. There is no vibrational energy, substrate or electrode. The learned potential PET-MAD, with an electrostatic term of ours, relaxed 429 arrangements of a face on 1 cut of the crystal, with the inside held, and then 38 whole films. It also relaxed 2 starts made from the forms that like films take at another thickness or strain, in a smaller cell or in a like compound. With steps from PET-MAD, r²SCAN+rVV10 relaxed 2 structures, and this is the lowest that keeps the phase. The others ended +0.01 eV from it. No larger cell was searched, and no other phase unless this film or a like one fell into it. Every atom was free, with no symmetry. The other functionals' values are single points on that structure and on its crystal's. By our own marks, a film keeps its phase if at most a twentieth of its middle layers' bonds break, as few are new, and as vectors they lie within 0.3 Å of the crystal's on average, and keep 40% of the differences between their lengths. A bond that moves by over 1.2 Å counts as broken.", "known_errors": ["We have no measured energy for this sort of ending.", "The crystals' ionisation energies in HSE06, one-shot or self-consistent, against 9 from photoemission on oxides and GaN: 7% off on average (our mark is 10%), and 3 are too large in size; the changes between them are 71% off (mark 50%), and 24 of 27 go the right way. This missed our marks.", "A search with twice the effort, from another seed, found a lower form, by over 0.02 J/m², in 3 of 34 films with an ending or moved ions that keep their phase. The largest gain was 0.09 J/m², or 8% of their mean surface energy.", "The records give the forms so found, but a film with no such start may have missed as much.", "In PBEsol, Quantum ESPRESSO's energies for each area differ from VASP's by 1.1% on average, in 82 of our bare films.", "On average over the 348 of our bare HfO2 films that had both, one-shot HSE06 differs from self-consistent HSE06 by 0.3% in the energy for each area, +0.05 eV (+0.6%) in the ionisation energy and +0.13 eV (+2.5%) in the gap.", "Another code, our DFT code, with its own PAW files, puts the polar, antipolar and tetragonal crystals' r²SCAN+rVV10 energies over the monoclinic's within 2.1 meV per cation of VASP's, and within 3.5%."], "doubts": ["Some of these results are doubtful; see the notes after them."], "thickness_at_the_crystal's_density_nm": 1.47, "r²SCAN+rVV10_phase": "Of the 64 bonds that its middle has as cut, it has broken 0, and it has made 0 new. As vectors they lie 0.07 Å from the crystal's, and have 98% of the differences between their lengths. The coordination there is 6.8. So it keeps its phase.", "energies": {"about": "The film's energy over that of its crystal and the gases, for the area of its two faces, so it's their mean. The cell takes up 4 HCl and gives off 2 H2O, as free molecules at 0 K.", "surface_energy_J_per_m2": {"r²SCAN+rVV10": 0.74, "r²SCAN": 0.567, "PBEsol": 0.519, "LDA": 0.655, "one-shot HSE06": 0.47, "spread_as_percent_of_the_main_value": 36}, "the_compound's_usual_phase": "monoclinic (P2₁/c)", "the_film's_energy_over_that_phase's_crystal_and_the_gases_meV_per_cation": {"r²SCAN+rVV10": 334.3, "r²SCAN": 305.7, "PBEsol": 279.6, "LDA": 297.3, "one-shot HSE06": 286.7}, "its_own_crystal's_part_of_that_meV_per_cation": {"r²SCAN+rVV10": 127.8, "r²SCAN": 147.5, "PBEsol": 134.8, "LDA": 114.6, "one-shot HSE06": 155.5}, "coverage": "2.24 × (O replaced by 2 Cl) per nm²", "energy_of_the_change_from_the_bare_film_eV": {"for": "each (O replaced by 2 Cl)", "r²SCAN+rVV10": -2.278, "r²SCAN": -2.089, "PBEsol": -2.017, "LDA": -2.295, "one-shot HSE06": -2.043, "methods_agree_on_the_sign": "yes"}}, "r²SCAN+rVV10_stress": {"about": "The film's stress beyond its crystal's, as the mean of its two faces. It's positive where a face would shrink, and x is along the cell's first axis.", "surface_stress_N_per_m": {"xx": 1.63, "yy": 3.01, "xy": 0.23}}, "levels_eV": {"the_top's_vacuum_over_the_bottom's": {"r²SCAN+rVV10": 0.0, "r²SCAN": 0.0, "PBEsol": 0.0, "LDA": 0.0}, "about_the_edges": "Against the vacuum beside each face. The film's own edges are its last filled and first empty levels, wherever in the film they lie. The crystal's edges are those of the bulk, placed by the mean potential at the middle layers' cations, so they leave out surface states and confinement.", "the_film's_own_edges": {"r²SCAN+rVV10": {"top": {"ionisation_energy": 7.86, "electron_affinity": 3.51}, "bottom": {"ionisation_energy": 7.86, "electron_affinity": 3.51}, "gap": 4.35}, "one-shot HSE06": {"top": {"ionisation_energy": 8.54, "electron_affinity": 3.01}, "bottom": {"ionisation_energy": 8.54, "electron_affinity": 3.01}, "gap": 5.52}}, "the_crystal's_edges": {"r²SCAN+rVV10": {"top": {"ionisation_energy": 8.69, "electron_affinity": 3.51}, "bottom": {"ionisation_energy": 8.69, "electron_affinity": 3.51}, "gap": 5.18}, "one-shot HSE06": {"top": {"ionisation_energy": 9.4, "electron_affinity": 3.05}, "bottom": {"ionisation_energy": 9.4, "electron_affinity": 3.05}, "gap": 6.35}}, "change_in_the_crystal's_ionisation_energy_from_the_bare_film_as_the_faces'_mean": {"r²SCAN+rVV10": 1.01, "one-shot HSE06": 1.02, "methods_agree_on_the_sign": "yes"}}, "r²SCAN+rVV10_structure": {"about": "Coordinations are Hoppe's effective ones, with their weighted bond lengths. An anion's charge is Bader's, with its hydrogens'. A face's anions are those down to 1.2 Å under its outer layer of cations.", "space_group_within_0.05_A": "P-1", "its_cut_leaves_two_like_faces": true, "the_crystal": {"coordination": 6.8, "bond_A": 2.143, "bader_charge_e": 2.68, "anions": ["8 O on 4 cations at 2.21 Å, -1.34 e"]}, "layers_of_cations_from_the_top": {"coordination": [6.0, 6.7, 6.8, 6.7, 6.0], "bond_A": [2.162, 2.141, 2.145, 2.141, 2.162], "bader_charge_e": [2.63, 2.67, 2.68, 2.67, 2.63]}, "spacings_between_them_A": [2.939, 2.936, 2.936, 2.939], "their_changes_from_the_crystal's_percent": [0.2, 0.1, 0.1, 0.2], "each_face's_anions_and_any_foreign_ones_inside": {"top": ["1 Cl on 1 cation at 2.39 Å, -0.64 e", "1 Cl on 3 cations at 2.77 Å, -0.69 e", "6 O on 3 cations at 2.14 Å, -1.33 e", "1 O on 4 cations at 2.16 Å, -1.31 e"], "bottom": ["1 Cl on 1 cation at 2.39 Å, -0.64 e", "1 Cl on 3 cations at 2.77 Å, -0.69 e", "6 O on 3 cations at 2.14 Å, -1.33 e", "1 O on 4 cations at 2.16 Å, -1.31 e"]}, "cell_A": [[7.131, 0.0, 0.0], [3.565, 6.269, 0.0], [0.0, 0.0, 31.0]], "fractional_positions": {"Cl": "0.8805 0.3691 0.7744; 0.3801 0.6366 0.7428; 0.0403 0.0146 0.2572; 0.5399 0.2820 0.2256", "O": "0.9504 0.6234 0.7081; 0.4517 0.0865 0.7078; 0.9553 0.0608 0.7061; 0.5954 0.3213 0.6700; 0.0928 0.2764 0.6683; 0.6055 0.7160 0.6656; 0.1799 0.7215 0.6581; 0.7668 0.9473 0.6260; 0.2820 0.9601 0.6191; 0.3002 0.3786 0.6161; 0.7962 0.4012 0.6084; 0.9421 0.6184 0.5761; 0.4349 0.6118 0.5751; 0.9660 0.0511 0.5675; 0.4895 0.0471 0.5660; 0.6123 0.2788 0.5286; 0.1083 0.2764 0.5273; 0.6424 0.7102 0.5199; 0.1395 0.7145 0.5183; 0.2810 0.9365 0.4817; 0.7780 0.9408 0.4801; 0.3122 0.3745 0.4727; 0.8083 0.3723 0.4714; 0.9310 0.6039 0.4340; 0.4545 0.5999 0.4325; 0.9856 0.0392 0.4249; 0.4784 0.0326 0.4240; 0.6243 0.2497 0.3917; 0.1203 0.2724 0.3840; 0.1385 0.6909 0.3809; 0.6536 0.7038 0.3740; 0.2407 0.9295 0.3419; 0.8150 0.9351 0.3344; 0.3277 0.3746 0.3317; 0.8251 0.3297 0.3300; 0.4652 0.5902 0.2939; 0.9687 0.5645 0.2922; 0.4701 0.0276 0.2919", "Hf": "0.8006 0.4168 0.6991; 0.7713 0.9309 0.6902; 0.2710 0.9422 0.6845; 0.2727 0.4243 0.6843; 0.6199 0.7450 0.5973; 0.6204 0.2523 0.5956; 0.1217 0.7533 0.5935; 0.1098 0.2588 0.5924; 0.4650 0.0714 0.5009; 0.4622 0.5744 0.5003; 0.9582 0.0766 0.4998; 0.9555 0.5796 0.4991; 0.3108 0.3921 0.4076; 0.2988 0.8977 0.4065; 0.8001 0.3988 0.4044; 0.8006 0.9060 0.4027; 0.1478 0.2267 0.3157; 0.1495 0.7089 0.3155; 0.6491 0.7201 0.3098; 0.6199 0.2342 0.3009"}}, "notes_on_the_results": {"doubts": ["The bare film that its change counts from is only metastable, 0.09 J/m² over one that has left the phase, in r²SCAN+rVV10."]}, "run_times": ["a crystal's r²SCAN+rVV10 relaxation in VASP, with steps from PET-MAD (12 atoms): 264 s on 8 vCPUs (AMD EPYC).", "a search of the faces with the learned potential PET-MAD, 5 runs (60 to 62 atoms): 190 to 430 s each on 16 vCPUs (AMD EPYC, Intel Xeon).", "a film's r²SCAN+rVV10 relaxation in VASP, with steps from PET-MAD, 5 runs (60 to 62 atoms): 738 to 2,313 s each on 16 vCPUs (AMD EPYC, Intel Xeon).", "relaxations with the learned potential PET-MAD, 3 runs (60 to 62 atoms): 45 to 65 s each on 8 vCPUs (AMD EPYC, Intel Xeon).", "a film's single points in VASP, in r²SCAN+rVV10, r²SCAN, PBEsol and the LDA, with Bader's charges by critic2, 2 runs (60 to 62 atoms): 1,126 to 1,176 s each on 16 vCPUs (AMD EPYC, Intel Xeon).", "a film's one-shot HSE06 single point in VASP, after one in r²SCAN+rVV10, 2 runs (60 to 62 atoms): 1,015 to 1,180 s each on 16 vCPUs (AMD EPYC, Intel Xeon).", "a crystal's single points in VASP, in r²SCAN+rVV10, r²SCAN, PBEsol and the LDA, with Bader's charges by critic2, 2 runs (12 atoms): 244 to 288 s each on 8 vCPUs (AMD EPYC).", "a crystal's one-shot HSE06 single point in VASP, after one in r²SCAN+rVV10, 3 runs (12 atoms): 135 to 234 s each on 8 vCPUs (AMD EPYC).", "a crystal's r²SCAN+rVV10 relaxation in VASP, with steps from PET-MAD (12 atoms): 473 s on 16 vCPUs (AMD EPYC).", "a crystal's single points in VASP, in r²SCAN+rVV10, r²SCAN, PBEsol and the LDA, with Bader's charges by critic2 (12 atoms): 176 s on 16 vCPUs (AMD EPYC).", "a molecule's r²SCAN+rVV10 relaxation in VASP, and its single points in the other functionals, 2 runs (2 to 3 atoms): 239 to 457 s each on 16 vCPUs (AMD EPYC)."]}